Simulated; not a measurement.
{"formula": "MgV5Ru6", "space_group": "Immm", "property": "electric field gradients and quadrupole couplings", "method": {"name": "r²SCAN", "program": "our DFT code", "known_error": "In our tests on 74 crystals, none a known magnet or with a U, 83 quadrupole couplings lay typically 10% from the measured ones, but small ones can be far off, and in four salts with nearly degenerate d orbitals Fe's Mössbauer splittings were mostly 1.6 to 3 times too large."}, "notes": ["The gradients are for atoms at rest. Vzz is the tensor's principal value of largest size. A coupling is the size of eQVzz/h, for the isotope's tabulated quadrupole moment Q (Stone, IAEA, INDC(NDS)-0833, 2021). A site's number counts its element's sites in the structure's order.", "The gradients are those of the magnetic state, whose order, uneven filling of the orbitals or slight distortion can give a site a gradient or an asymmetry that the structure's symmetry forbids. Where it makes a site's atoms differ, the largest is given. An NQR line leaves out the hyperfine field of that order, which would split it.", "The remaining notes are on the crystal's structure and ground state.", "r²SCAN can give a metal moments that are too large, or that the real one lacks, and can choose the wrong order."], "caution": "Some of these results are doubtful; see the notes after them.", "values": {"sites": {"Mg": {"Vzz_1e21_V_per_m2": -0.15, "asymmetry": 0.07, "isotope": "25Mg", "quadrupole_coupling_size_MHz": 0.712, "highest_NQR_line_MHz": 0.213}, "V1": {"Vzz_1e21_V_per_m2": -1.02, "asymmetry": 0.99, "isotope": "51V", "quadrupole_coupling_size_MHz": 1.29, "highest_NQR_line_MHz": 0.246}, "V2": {"Vzz_1e21_V_per_m2": 0.18, "asymmetry": 0.21, "Vzz_axis": "along a", "isotope": "51V", "quadrupole_coupling_size_MHz": 0.225, "highest_NQR_line_MHz": 0.048}, "V3": {"Vzz_1e21_V_per_m2": 0.57, "asymmetry": 0.05, "Vzz_axis": "along a", "isotope": "51V", "quadrupole_coupling_size_MHz": 0.714, "highest_NQR_line_MHz": 0.153}, "Ru1": {"Vzz_1e21_V_per_m2": -1.15, "asymmetry": 0.78, "isotope": "101Ru", "quadrupole_coupling_size_MHz": 12.8, "highest_NQR_line_MHz": 3.5}, "Ru2": {"Vzz_1e21_V_per_m2": 0.73, "asymmetry": 0.19, "isotope": "101Ru", "quadrupole_coupling_size_MHz": 8.15, "highest_NQR_line_MHz": 2.43}}}, "structure": {"cell": {"a": 4.245, "b": 6, "c": 12.704}, "sites": [["Mg", "2a", 0, 0, 0], ["V", "2d", 0.5, 0, 0.5], ["V", "4i", 0, 0, 0.3348], ["V", "4j", 0.5, 0, 0.1661], ["Ru", "4h", 0, 0.2452, 0.5], ["Ru", "8l", 0, 0.252, 0.1697]], "relaxed_in": "r²SCAN", "starting_structure": "a calculated one from the Alexandria database"}, "ground_state": {"method": "r²SCAN", "program": "our DFT code", "energy_above_hull_meV_per_atom": 19, "magnetic_order": "ferromagnetic"}, "repeats": [{"of": "a calculation of field gradients", "report": ["Electric field gradients at V, by VASP in r²SCAN, for the crystal at rest. Vzz is the tensor's principal value of largest size, in 10²¹ V/m², and η its asymmetry. C_Q is the size of eQVzz/h, for ⁵¹V, which has spin 7/2 and Q = −52 mb. Every atom is held where it was in our DFT code's calculation of the field gradients.", "V1: Vzz = −1.02 along a and η = 0.90, so ⁵¹V has C_Q = 1.28 MHz and its highest NQR line at 0.250 MHz.", "V2: Vzz = +0.20 along a and η = 0.06, so ⁵¹V has C_Q = 0.256 MHz and its highest NQR line at 0.055 MHz. A coarser mesh of k-points changes it by 19%.", "V3: Vzz = +0.56 along a and η = 0.06, so ⁵¹V has C_Q = 0.707 MHz and its highest NQR line at 0.151 MHz. A coarser mesh of k-points changes it by 6%.", "Of these sites V1 counts, since its gradient is the largest.", "Vzz at other sites: Mg −0.16, Ru1 −1.19, Ru2 +0.90.", "In our tests in r²SCAN, gradients of over 10²¹ V/m² differed between the two codes by 2.5% in the median, and by 14% or more at one site in ten.", "The number of sites follows from the structure, which the repeat holds, so it isn't checked."]}], "notes_on_the_results": {"notes": ["At V2, a coarser mesh of k-points changes the gradient by 21%.", "At V3, a coarser mesh of k-points changes the gradient by 6%.", "By Löwdin's projections, V1's d orbitals hold 3.81 electrons, and dxy + dx²−y² − (dxz + dyz)/2 − dz² is −0.03, with z along the axis of Vzz; V2's d orbitals hold 3.79 electrons, and dxy + dx²−y² − (dxz + dyz)/2 − dz² is +0.01, with z along the axis of Vzz; V3's d orbitals hold 3.81 electrons, and dxy + dx²−y² − (dxz + dyz)/2 − dz² is +0.02, with z along the axis of Vzz. These counts move charge from anions to cations, so they compare only between sites with like neighbours, and to about 0.03 electron. A positive imbalance makes Vzz more positive, but uneven p orbitals, which aren't counted, often outweigh it.", "At Mg, Ru1 and Ru2, a coarser mesh of k-points may change the gradient by up to a quarter, or by 0.04 × 10²¹ V/m² where it is small.", "Where the asymmetry is near 1, Vzz's sign and axis say little."]}, "run_times": {"this_property": ["Our DFT code, r²SCAN single point with electric field gradients, 2 runs (12 atoms, spin-polarised): 42 s (540 k-points) and 62 s (1,125 k-points) on 16 vCPUs (AMD EPYC).", "Our DFT code, r²SCAN single point (12 atoms, 540 k-points, spin-polarised): 46 s on 16 vCPUs (AMD EPYC).", "Together these used 40 vCPU-minutes."]}}